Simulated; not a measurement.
{"formula": "K3NaSn3Se8", "space_group": "P4/nbm", "property": "refractive index and optical absorption", "method": {"name": "r²SCAN+rVV10 by independent particles, moved to HSE06's gap, without excitons, local fields, phonons or spin–orbit coupling", "program": "dft", "known_error": "In our tests on 54 crystals with direct gaps over 1.2 eV, it missed the refractive index measured below the gap by 3% on average, while Abbe numbers were about a quarter too high, and absorption near the edge was often only half the measured."}, "notes": ["The onsets share the error of HSE06's gap. In our tests on 150 semiconductors to which it gave 1 to 4 eV, HSE06 missed the measured gap by 0.3 eV on average, and was up to about 1 eV too narrow in ionic ones.", "The remaining notes are on the crystal's structure and ground state.", "The gap in r²SCAN+rVV10 is typically 20 to 30% too narrow, by our tests."], "caution": "Some of these results are doubtful; see the notes after them.", "structure": {"origin_choice": 2, "cell": {"a": 8.1, "c": 13.712}, "sites": [["K", "2a", 0.25, 0.25, 0], ["K", "4g", 0.25, 0.25, 0.2743], ["Na", "2c", 0.75, 0.25, 0], ["Sn", "2d", 0.75, 0.25, 0.5], ["Sn", "4h", 0.75, 0.25, 0.2445], ["Se", "8m", 0.0671, 0.9329, 0.145], ["Se", "8m", 0.0837, 0.9163, 0.6232]], "relaxed_in": "r²SCAN+rVV10", "starting_structure": "a measured one from the Crystallography Open Database"}, "values": {"refractive_index_at_long_wavelengths": 2.37, "electronic_permittivity": 5.63, "refractive_index_at_589_nm": 2.61, "refractive_index_at_589_nm_by_polarisation": {"across c": 2.52, "along c": 2.78}, "birefringence_at_long_wavelengths": 0.202, "birefringence_at_589_nm": 0.259, "abbe_number": null, "onset_of_direct_absorption_at_1_per_μm_eV": 2.5, "onset_above_band_gap_eV": 0.1, "onset_of_direct_absorption_at_10_per_μm_eV": 2.98, "direct_absorption_at_589_nm_per_μm": 0, "efficiency_of_an_ideal_solar_cell_0.5_μm_thick_by_direct_absorption_percent": 12.0}, "ground_state": {"method": "r²SCAN+rVV10", "program": "dft", "energy_above_hull_meV_per_atom": 0, "magnetic_order": "none"}, "notes_on_the_results": {"notes": ["Every transition is moved up by 0.56 eV, which makes the least direct gap 2.40 eV, as in HSE06. That is also its band gap.", "The transition across r²SCAN+rVV10's least direct gap, at Γ, is forbidden or nearly so: its Kane energy 2|p|²/m is under 0.01 eV. The first transition at that point whose mean Kane energy is 1 eV or more lies 0.05 eV higher.", "Some polarisation reaches 1 per μm at 2.46 eV, and at 2.61 eV all of them do, a spread of 0.15 eV. By axis, it is first reached at 2.46 eV across c and 2.61 eV along c.", "Up to 9 eV, the mean ε₂, smoothed by 0.1 eV, has peaks of 6.4 at 3.4 eV, 8.3 at 5.3 eV, 7.4 at 6.1 eV and 6.0 at 7.8 eV.", "The mean index rises by 0.2951 from 656 to 486 nm, for an Abbe number of 5.5, which doesn't count, since the crystal absorbs at or near those wavelengths.", "Sunlight (AM1.5G) offers 7.5 mA/cm² above the band gap of 2.40 eV, of which a film 500 nm thick on a mirror, with no reflection at its front, absorbs 6.2. With only the radiative loss of a perfect absorber with that gap, a film's efficiency would be 12.0%.", "Spin–orbit coupling, which is left out, narrows the least direct gap by 0.11 eV, and may move the onsets by as much."]}, "run_times": {"this_property": ["HSE06 single point with band energies (30 atoms, 18 k-points, bands at 5 k-points): 2.2 min on 32 vCPUs (Intel Xeon).", "r²SCAN+rVV10 single point with independent-particle optics (30 atoms, 18 k-points, 157 empty bands, k·p interpolation between the k-points): 24 min on 16 vCPUs (Intel Xeon).", "r²SCAN+rVV10 single point with independent-particle optics (30 atoms, 18 k-points, 1 k-point for the optics, 56 empty bands): 1.9 min on 4 vCPUs (Intel Xeon).", "Together these used 7.8 vCPU-hours."]}}